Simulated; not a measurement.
{"formula": "Rb2PtCl4F2", "space_group": "I4/mmm", "property": "orbital make-up of the electronic states", "method": {"name": "r²SCAN+rVV10, with Löwdin's projections of the states", "program": "our DFT code", "known_error": "In our tests on 61 crystals, our DFT code and VASP agreed within 0.05 eV on a centre and 1 point on a share nine times in ten, but another choice of orbitals often changes a share by 10 to 60% of itself, and typically moves a centre by 0.1 eV, or by 0.3 for an early metal's d and 0.7 for a metal's p."}, "notes": ["Our DFT code projects the states on free atoms' orbitals, made orthogonal by Löwdin's method, and our own script averages over energy, so counts and shares are approximate.", "A shell's centre is the mean energy of the middle 80% of its filled states, over all its element's atoms, and its marks are the means around their 10% and 90% points. Its count includes its share of the bonds, so a formally empty shell has one too.", "What a shell has below the lowest energy that is counted, as in the 2s bands of N, O and F, is left out, so its count can be short.", "Energies are from the valence-band top, and states are counted down to −12 eV, or −17 for Rb 4p. A shell may have gaps between its marks, so its centre is a mean and needn't be a level. Weight in a distant band can pull a mark far out, and the centre too.", "The shares of the highest filled and the lowest empty state are means over any states that are degenerate with them. Those within 0.3 eV can differ, since a flatter band nearby can outweigh that state.", "The rest of the states lies in shells that aren't named, such as most elements' outer s, or in no orbital, as between the atoms. Most metals' empty p shells aren't projected on, so their neighbours' counts and shares take in part of that weight.", "These states are calculated without spin–orbit coupling, which would split Pt 5d and Rb 4p.", "The remaining notes are on the crystal's structure and ground state.", "In our tests on compounds of Rh, Ir, Pd, Pt or Au with oxygen or a halogen, the gap in r²SCAN+rVV10 was typically 30 to 50% narrower than HSE06's, which may itself be too wide.", "With spin–orbit coupling a gap in r²SCAN+rVV10 is usually too narrow, so it needn't be nearer the real one than the gap without."], "structure": {"cell": {"a": 6.733, "c": 9.53}, "sites": [["Rb", "4d", 0, 0.5, 0.25], ["Pt", "2a", 0, 0, 0], ["Cl", "8h", 0.2434, 0.2434, 0], ["F", "4e", 0, 0, 0.2061]], "relaxed_in": "r²SCAN+rVV10", "starting_structure": "a calculated one, made by putting other elements into a structure from the Materials Project or the Crystallography Open Database and relaxing it with the learned potential PET-OMat"}, "values": {"filled_shells": {"Rb 4p": {"electrons_per_atom": 6.0, "centre_eV": -8.55, "lower_mark_eV": -8.6, "upper_mark_eV": -8.5}, "Pt 5d": {"electrons_per_atom": 7.8, "centre_eV": -3.22, "lower_mark_eV": -5.3, "upper_mark_eV": -0.2}, "Cl 3p": {"electrons_per_atom": 5.4, "centre_eV": -1.83, "lower_mark_eV": -4.5, "upper_mark_eV": -0.4}, "F 2p": {"electrons_per_atom": 5.6, "centre_eV": -2.91, "lower_mark_eV": -5.2, "upper_mark_eV": -1.0}}, "shares_within_0.3_eV_of_the_valence_band_top_percent": {"Cl 3p": 46, "Pt 5d": 39, "F 2p": 13, "the rest": 2}, "shares_within_0.3_eV_of_the_conduction_band_bottom_percent": {"Cl 3p": 52, "Pt 5d": 41, "the rest": 7}, "shares_of_the_highest_filled_state_percent": {"Cl 3p": 64, "Pt 5d": 35, "the rest": 1}, "shares_of_the_lowest_empty_state_percent": {"Cl 3p": 50, "Pt 5d": 43, "the rest": 7}}, "ground_state": {"method": "r²SCAN+rVV10", "program": "our DFT code", "energy_above_hull_meV_per_atom": 43, "magnetic_order": "none"}, "notes_on_the_results": {"notes": ["The highest energy at which Rb 4p holds most of the states is −8.43 eV, and the next band begins 2.70 eV above that."]}, "run_times": {"this_property": ["Our DFT code, r²SCAN+rVV10 single point with density of states (9 atoms, 6×6×6 k-mesh, 12×12×12 k-mesh for the density of states): 13 s on 16 vCPUs (Intel Xeon)."]}}